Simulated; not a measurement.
{"formula": "TaNbO2N2", "space_group": "C2/m", "property": "electric field gradients and quadrupole couplings", "method": {"name": "r²SCAN", "program": "dft", "known_error": "In our tests on 74 crystals, 83 quadrupole couplings of various elements lay typically 10% from the measured ones, and within 25% four times in five, though small ones can be far off."}, "notes": ["The gradients are for atoms at rest. Vzz is the tensor's principal value of largest size. A coupling is the size of eQVzz/h, for the isotope's tabulated quadrupole moment Q (Stone, IAEA, INDC(NDS)-0833, 2021). A site's number counts its element's sites in the structure's order.", "Spin–orbit coupling is left out, which can move the gradients at and beside Ta. In our tests it moved some heavy elements' by next to nothing, and Bi's in Bi₂Se₃ by over half.", "The remaining notes are on the crystal's structure and ground state.", "The gap in r²SCAN is typically 20 to 30% too narrow, by our tests."], "structure": {"cell": {"a": 13.086, "b": 3.855, "c": 6.746, "beta": 107.77}, "sites": [["Ta", "4i", 0.1046, 0, 0.211], ["Nb", "4i", 0.1857, 0, 0.8065], ["O", "4i", 0.1411, 0, 0.5068], ["O", "4i", 0.3681, 0, 0.7905], ["N", "4i", 0.0539, 0, 0.8625], ["N", "4i", 0.2575, 0, 0.148]], "relaxed_in": "r²SCAN", "starting_structure": "a calculated one, made by putting other elements into a structure from the Materials Project or the Crystallography Open Database and relaxing it with the learned potential PET-OMat"}, "values": {"sites": {"Ta": {"Vzz_1e21_V_per_m2": -8.9, "asymmetry": 0.68, "isotope": "181Ta", "quadrupole_coupling_size_MHz": 682, "highest_NQR_line_MHz": 139}, "Nb": {"Vzz_1e21_V_per_m2": 6.4, "asymmetry": 0.26, "Vzz_axis": "at 24° to its shortest bond (to N)", "isotope": "93Nb", "quadrupole_coupling_size_MHz": 49.6, "highest_NQR_line_MHz": 8.21}, "O1": {"Vzz_1e21_V_per_m2": 1.11, "asymmetry": 0.77, "isotope": "17O", "quadrupole_coupling_size_MHz": 0.686, "highest_NQR_line_MHz": 0.188}, "O2": {"Vzz_1e21_V_per_m2": -2.43, "asymmetry": 0.8, "isotope": "17O", "quadrupole_coupling_size_MHz": 1.51, "highest_NQR_line_MHz": 0.412}, "N1": {"Vzz_1e21_V_per_m2": -1.71, "asymmetry": 0.66, "isotope": "14N", "quadrupole_coupling_size_MHz": 0.843, "highest_NQR_line_MHz": 0.771}, "N2": {"Vzz_1e21_V_per_m2": -0.74, "asymmetry": 0.43, "isotope": "14N", "quadrupole_coupling_size_MHz": 0.368, "highest_NQR_line_MHz": 0.316}}}, "ground_state": {"method": "r²SCAN", "program": "dft", "energy_above_hull_meV_per_atom": 41, "magnetic_order": "none"}, "notes_on_the_results": {"notes": ["By Löwdin's projections, Nb's d orbitals hold 3.24 electrons, and dxy + dx²−y² − (dxz + dyz)/2 − dz² is −0.07, with z along the axis of Vzz. These counts move charge from anions to cations, so they compare only between sites with like neighbours, and to about 0.03 electron. A positive imbalance makes Vzz more positive, but uneven p orbitals, which aren't counted, often outweigh it."]}, "run_times": {"this_property": ["r²SCAN single point with electric field gradients (12 atoms, 240 k-points): 17 s on 4 vCPUs (AMD EPYC).", "r²SCAN single point (12 atoms, 240 k-points): 19 s on 4 vCPUs (AMD EPYC).", "Together these used 2.4 vCPU-minutes."]}}